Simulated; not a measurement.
{"formula": "BaMoO4", "space_group": "I4_1/a", "property": "the elastic constants, and the bulk, shear and Young's moduli", "method": {"name": "small strains, starting from the crystal as relaxed in AM05", "program": "VASP 6.6.1", "run_in": "AM05", "as_run": ["VASP strained the relaxed crystal, in AM05."], "in_general": "The cell is strained slightly along each independent direction, its atoms are relaxed, and the elastic constants are read from the stresses, in the ground state's own method and magnetic order. The moduli are Hill's means for a dense polycrystal at 0 K. They say how a perfect crystal gives at first, and nothing of when it yields or breaks. Our DFT code, VASP or ABINIT gives the forces and stresses, and our own scripts fit the constants to them. Outside our DFT code they also relax the atoms, and they correct VASP's stress for its cutoff."}, "notes": ["VASP strained the relaxed crystal, in AM05."], "values": {"bulk_modulus_in_GPa": 57, "shear_modulus_in_GPa": 24, "Young's_modulus_in_GPa": 63}, "structure": {"origin_choice": 2, "cell": {"a": 5.606, "c": 12.758}, "sites": [["Ba", "4a", 0, 0.25, 0.125], ["Mo", "4b", 0, 0.25, 0.625], ["O", "16f", 0.1204, 0.0166, 0.7024]], "relaxed_in": "AM05", "starting_structure": "a measured one from the Crystallography Open Database"}, "notes_on_the_results": {"notes": ["Elastic constants in GPa (atoms relaxed under strains of about 1%, x along a and y in the plane of a and b): C₁₁ = 90.5, C₁₂ = 49.3, C₁₃ = 40.5, C₃₃ = 78.8, C₄₄ = 25.6, C₆₆ = 29.7, C₁₆ = −9.7.", "A polycrystal, by Hill's mean: bulk modulus 57.5 GPa, shear modulus 23.8 GPa, Young's modulus 62.7 GPa, Poisson's ratio 0.32."]}, "run_times": {"this_calculation": ["The learned potential PET-OMat, finite-difference Hessian to precondition DFT's relaxation, 5 runs (12 atoms): 8 to 11 s each on 4 vCPUs (Intel Xeon), summing to 50 s.", "VASP, AM05 relaxation in a fixed cell for the elastic constants, 5 runs (12 atoms, 5×5×5 k-mesh): from 96 s (2 steps) to 9.9 min (5 steps) on 16 vCPUs (AMD EPYC), summing to 27 min.", "Together these used 7.3 vCPU-hours."]}}